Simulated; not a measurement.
{"formula": "LaNiCuZn", "space_group": "R3m", "property": "optical response and colour of a metal", "method": {"name": "r²SCAN", "program": "dft", "known_error": "In our tests on 21 metals, its reflectance near 633 nm missed the measured one by 4 percentage points in the median, but by 19 to 28 in copper, TiN and AuAl₂, and in an earlier test by 38 in VN."}, "notes": ["The spectrum is that of independent particles, without local fields or spin–orbit coupling. The free electrons' damping isn't calculated, but taken as 0.1 eV. The transitions between bands are smeared by 0.1 eV, and their lifetimes, which would smooth peaks and dips, are left out.", "A reflectance is a flat surface's at normal incidence, and the colour is that of its mirror reflection in daylight. They and ε are means over polarisations. The film is free-standing and has that mean ε, and the sunlight is AM1.5G. The sphere is far smaller than the wavelength, and a value for a range is a mean over photon energy.", "r²SCAN puts the filled d bands of Cu too high, so any transitions from them begin too low, in a true metal by some tenths of an eV. r²SCAN misplaces the f levels of La, so the transitions from or to them are unreliable.", "The lowest plasmon is taken as the first energy at which ε₁ rises through zero with an ε₂ under 2, or under 5 if that zero is sharp. The strongest peak of energy loss can lie far higher. Over 8 eV ε₁ often grazes zero, so the plasmon can be many eV wide, and another zero could have counted. Its energy hasn't been tested against measurement."], "values": {"unscreened_plasma_energy_of_free_electrons_eV": 4.61, "least_unscreened_plasma_energy_over_polarisations_eV": 3.31, "polarisation_of_plasmon_and_onset": "across c", "lowest_plasmon_eV": 12.14, "interband_onset_eV": null, "reflectance_percent": {"450 nm": 54, "550 nm": 58, "633 nm": 61, "650 nm": 62}, "permittivity_at_633_nm": {"ε1": -6.4, "ε2": 17}, "interband_ε2": {"0.5 eV": 61, "0.75 eV": 37, "1 eV": 33, "1.25 eV": 21, "1.5 eV": 24, "2 eV": 16, "3 eV": 9.7, "5 eV": 4.7}, "plasmonic_quality_−ε1/ε2_at_633_nm": 0.38, "colour_CIELAB": {"L*": 81, "a*": 0, "b*": 4, "C*": 4}, "sunlight_absorbed_by_an_opaque_piece_percent": 37, "daylight_through_a_10_nm_film_percent": 29, "width_of_hyperbolic_range_eV": 0.0, "absorption_of_a_small_sphere_in_water_um2_per_um3": {"400 to 700 nm": 20, "700 to 1350 nm": 5.1}, "mean_interband_ε2_from_800_to_2500_nm": 33}, "structure": {"cell": {"a": 4.228, "c": 14.438}, "sites": [["La", "3a", 0, 0, 0], ["Ni", "3a", 0, 0, 0.1958], ["Cu", "3a", 0, 0, 0.8022], ["Zn", "3a", 0, 0, 0.5071]], "relaxed_in": "r²SCAN", "starting_structure": "a calculated one from the Alexandria database"}, "ground_state": {"method": "r²SCAN", "program": "dft", "energy_above_hull_meV_per_atom": 19, "magnetic_order": "none"}, "notes_on_the_results": {"notes": ["The free electrons' plasma energy is 4.61 eV (5.1 across c and 3.3 along c). The plasmon is given for light polarised across c, where the crystal conducts best. With the transitions between bands, the lowest plasmon lies at 12.14 eV, where that polarisation's ε₁ rises through zero and ε₂, with the free electrons' part, is 0.86.", "For light polarised across c, the ε₂ of the transitions between bands is already over 1 at 0.3 eV, the lowest energy that is looked at, so no onset is given. A clear window, in which it stays under 1 just above the plasmon, is looked for only where the plasmon lies under 5 eV.", "At 633 nm, depending on the polarisation, it reflects 63% across c and 55% along c, a contrast of 9 points by the unrounded values.", "The absorption of a small sphere of it in water has no strong, clear peak between 0.5 and 5 eV, but rises to 91 μm² per μm³ by 5 eV. The sphere's plasmon needs ε₁ near −3.5 and a small ε₂.", "From 1.22 eV to 1.87 eV, ε₁ is negative for one polarisation and positive for another, and that is the widest of several such stretches. But to count as hyperbolic it has to be larger in size than ε₂ in both, and no such range is 0.05 eV wide. Within that stretch it comes nearest at 1.40 eV, where ε is −9.9 + 24i across c and 6.1 + 21i along c."]}, "run_times": {"this_property": ["r²SCAN single point with independent-particle optics (4 atoms, 800 k-points, 71 bands, k·p interpolation between the k-points): 50 s on 4 vCPUs (AMD EPYC)."]}}